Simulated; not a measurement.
{"material": "amorphous Ta₅₅Al₄₅ oxide", "nominal_atomic_percent": {"Al": 14.75, "O": 67.21, "Ta": 18.03}, "how_its_cells_were_made": "The learned potential PET-MAD-S 1.6 cooled 6 melts of about 98 atoms (starting temperature 3800 to 4400 K) at 85 to 96 K/ps, with its pressure corrected to DFT's, to 45% of their starting temperature, and then to 300 K in a few ps. VASP, in r²SCAN+rVV10 without spin, then relaxed each glass's atoms and volume at 0 K. Springs kept the hot anions from pairing. So fast a quench leaves more disorder than a real glass has, and the composition may really crystallise or unmix.", "cell": "Number 3 of 6. One cell's values scatter about the glass's.", "atoms_in_the_cell": {"Al": 14, "O": 66, "Ta": 18}, "structure": {"method": "A learned potential's quench, last relaxed in r²SCAN+rVV10 by our DFT code.", "cubic_cell_side_angstrom": 10.681, "positions_angstrom": {"Al": [[1.74, 9.09, 9.08], [5.89, 2.42, 6.98], [9.25, 7.16, 5.43], [6.99, 4.92, 8.71], [3.3, 7.15, 6.66], [8.2, 2.24, 8.77], [9.49, 8.73, 8.18], [6.5, 3.26, 0.75], [5.71, 8.58, 2.21], [10.49, 4.76, 4.37], [8.03, 0.26, 6.28], [5.63, 10.28, 4.81], [0.65, 3.22, 9.24], [2.01, 7.49, 0.8]], "O": [[10.2, 7.93, 6.73], [9.97, 9.48, 2.02], [2.95, 10.55, 2.35], [4.31, 5.18, 4.09], [7.74, 6.75, 6.32], [6.44, 4.19, 7.17], [3.33, 6.22, 1.55], [7.51, 1.72, 7.2], [5.64, 8.64, 0.42], [8.61, 5.22, 9.27], [9.01, 8.77, 4.53], [4.26, 8.09, 3.03], [1.44, 1.91, 8.31], [10.34, 1.01, 0.36], [5.79, 10.17, 3.01], [2.8, 7.58, 4.96], [1.35, 5.98, 0.12], [1.03, 9.86, 4.31], [9.76, 0.54, 5.86], [7.0, 3.29, 9.58], [7.1, 4.98, 4.13], [7.06, 4.8, 1.4], [0.44, 4.85, 8.58], [5.98, 8.76, 5.49], [0.94, 8.85, 0.13], [4.18, 2.26, 7.65], [9.11, 1.1, 3.06], [6.37, 6.58, 8.72], [9.31, 6.34, 1.14], [1.91, 7.91, 7.74], [6.18, 9.08, 8.71], [10.45, 3.66, 0.12], [7.47, 10.38, 1.21], [2.59, 3.68, 1.8], [0.04, 3.21, 5.45], [0.05, 9.88, 8.8], [9.39, 6.22, 3.88], [10.33, 7.22, 9.04], [3.1, 8.22, 10.2], [3.43, 2.09, 3.88], [8.58, 8.96, 9.89], [10.33, 5.66, 5.95], [5.12, 3.06, 5.45], [2.34, 5.67, 6.78], [8.07, 0.69, 9.52], [2.82, 1.37, 0.35], [5.4, 0.72, 6.23], [5.24, 0.78, 9.84], [4.15, 5.91, 9.72], [1.42, 5.25, 3.81], [5.89, 2.16, 2.18], [8.06, 2.31, 1.2], [2.83, 10.46, 8.73], [1.9, 1.24, 6.03], [4.38, 8.07, 7.75], [0.8, 1.73, 2.6], [7.29, 0.44, 4.65], [4.82, 3.66, 0.29], [1.76, 7.85, 2.55], [3.78, 10.35, 4.88], [7.01, 7.47, 2.57], [8.05, 9.38, 7.16], [5.07, 6.44, 6.23], [2.4, 3.51, 9.72], [9.75, 3.91, 2.91], [9.84, 2.57, 8.23]], "Ta": [[6.67, 10.28, 10.08], [10.1, 5.74, 10.24], [5.74, 4.9, 5.35], [3.7, 1.51, 5.62], [2.9, 6.24, 3.47], [6.45, 7.92, 7.04], [2.73, 9.22, 3.59], [0.21, 1.87, 6.65], [2.58, 1.84, 2.19], [10.01, 9.88, 0.09], [3.26, 1.47, 9.21], [9.96, 10.11, 3.78], [9.9, 2.53, 1.65], [3.29, 4.66, 0.25], [0.69, 6.34, 7.39], [7.16, 0.91, 2.62], [7.99, 5.94, 2.53], [4.81, 7.66, 9.57]]}}, "density": {"method": "The volume that VASP's r²SCAN+rVV10 gave after the learned potential's quench.", "known_error": "It was 4% from the measured density (root mean square) in 45 oxide glasses and dense films.", "g_per_cm3": 6.39}, "thermal_conductivity": {"method": "Calculated by the harmonic theory of Allen and Feldman, in r²SCAN+rVV10 without spin, by our plane-wave PAW DFT code. That relaxed the cell's atoms again at its volume, to 0.003 eV/Å, and found its force constants by perturbation theory, at 500 eV and Γ. They were interpolated to 4×4×4 wavevectors, with the long-ranged forces of the Born charges. A mode's diffusivity sums its couplings to the others by the heat flux, and we gave that sum's delta function a Gaussian's standard deviation of 1.3 meV, which is four spacings of the lower half of the modes. The modes have Bose–Einstein statistics, and the structure is frozen at every temperature. Anharmonicity, the long free paths of sound waves, any electrons' heat and a film's interfaces are left out.", "known_error": "It usually reads low, and it failed its check on films. For about 55 bulk oxide glasses at room temperature, it gave a median 0.8 of the measured value, and 0.65 to 1.1 for eight in ten. About a quarter of those were measured as diffusivities, which we multiplied by our own heat capacities. For 19 oxide and nitride films the median was 0.8 too, but that range was 0.5 to 1.6, and it predicted the changes between one laboratory's films no better than assuming none. In–Zn and In–Ga–Zn oxides read 0.45 to 0.75, and no oxide of Hf or Zr could be checked. Other temperatures are nearly unchecked, and the cold values can be much lower still, as Si₃N₄'s was at 100 K.", "at_300_k_w_per_m_k": 0.799, "along_x_y_and_z_at_300_k_w_per_m_k": [0.834, 0.783, 0.78], "by_temperature_w_per_m_k": {"100 K": 0.374, "150 K": 0.53, "200 K": 0.646, "250 K": 0.734, "300 K": 0.799, "400 K": 0.885, "500 K": 0.936, "600 K": 0.967}}, "dielectric_response": {"method": "Perturbation theory in r²SCAN+rVV10 by our DFT code, on a shifted 2×2×2 mesh, with the ions' part from the harmonic modes at Γ. One soft mode can dominate that part in a cell.", "known_error": "These weren't themselves checked against measurements. In 356 oxide cells both constants were a median 2% above those of a method in VASP, whose static constant erred by about 25% against measured oxides. That one was 1.6 to 1.8 times too high for five of nine films with much La or Zr, and only 0.4 to 0.6 of the four highest measured constants, those of Nb₂O₅, SrTa₂O₆, LaLuO₃ and a bismuth borate.", "electronic_dielectric_constant": 3.79, "static_dielectric_constant": 14.3, "mean_born_charges_e": {"Al": 3.21, "O": -2.23, "Ta": 5.69}}, "run_times": ["r²SCAN+rVV10 relaxation, perturbation theory with a field and Allen–Feldman sums in our DFT code (98 atoms): 486 s on 16 vCPUs (AMD EPYC)."]}